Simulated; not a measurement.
{"step": "tmeda* → CH3N(CH2)CH2CH2N(CH3)CH3* + H*", "abbreviations": {"tmeda": "tetramethylethylenediamine, C6H16N2"}, "face": "NiAl(110)", "about": "Part of a network of reactions for the thermal atomic layer deposition of NiAl on itself. The slab was cut from the crystal at rev-vdW-DF2's lattice (a = 2.881 Å), and is 6.2 Å thick, with its lowest 50% of atoms held and Al and Ni outermost. In rev-vdW-DF2 it had the lowest surface energy of 8 endings of 5 low-index faces that aren't polar, each in its smallest cell, at chemical potentials midway between those of the film's equilibria with its two neighbouring solids. In rev-vdW-DF2's tests of this slab with Cl, CO and an adatom, a finer k-mesh than the energies' moved an energy of adsorption by up to 0.02 eV (1.2%), a wider cell (where the site was the same) by 0.01 eV (1.1%), and more held layers by 0.04 eV (2.9%), where the percentages are of those energies' mean size.", "method": "Plane-wave PAW DFT in our DFT code. rev-vdW-DF2 made the structures and vibrations, from starts that learned potentials proposed, and r²SCAN+rVV10, optB88-vdW and RPBE are single points on those structures. optB88-vdW is close kin to rev-vdW-DF2, so their agreement shows little, and RPBE has no dispersion, so it binds large fragments too weakly. A star marks what is adsorbed. Each fragment is alone in its cell on a clean face, where a film that grows is crowded and rough. Energies are electronic, with no zero-point energy unless they say so. The slab is Al32Ni32, with its lowest 32 atoms held, in a cell of 0.94 nm² by 22.5 Å, with a dipole correction. Its k-mesh is 2×2 shifted for structures and 3×3 for energies, which are extrapolated from a Gaussian smearing of 0.2 eV. Each energy had a search for lower electronic states. rev-vdW-DF2's also tested for a magnet, and the other methods have spin only where it found one. Wavenumbers are with the slab held still, so by the reduced mass the stretch of a bond to one of its atoms is too low, by up to about half where that atom is much the lighter. Reactants and products are each at their lowest found, and apart, from runs that aren't among those timed here. Free molecules and solids were relaxed in rev-vdW-DF2 too, in cells and meshes of their own, and each method has one cutoff for them and the slab. Atoms count as bonded within 1.22 times the sum of their covalent radii plus 0.1 Å, and hollows of different stacking aren't told apart.", "search": "The learned potential PET-MAD began 18 scans and 40 guesses with the bonds half made, and refined the lowest, which it also tried at 24 other places. Another learned potential climbed from 32 copies of the lowest tops. DFT tried 3 of the lowest paths, and a lower one may exist. Moves between sites and conformers are taken to be faster than the step. One calculator jumped between all these structures, which is the likely cause of any warning on its trajectory's energy.", "known_errors": ["Against 15 barriers of small molecules on Ru, Rh, Ir and NiAl, derived from measurements (three are those of functionals that match molecular beams, one of them RPBE), the mean absolute error was 0.41 eV (46% of the mean size) in rev-vdW-DF2, 0.50 (55%) in r²SCAN+rVV10, 0.35 (39%) in optB88-vdW and 0.16 (18%) in RPBE. On average rev-vdW-DF2 put the 7 from the gas 0.56 eV (77%) too low, the 5 splittings on the surface 0.29 eV (31%) too low and the 3 recombinations 0.28 eV (22%) too high. In rev-vdW-DF2, 29 differences between them of over 0.2 eV (0.87 on average) were 58% off, and 86% had the right sign. So rev-vdW-DF2 missed our pass mark (0.2 eV and 25%, with differences under 50% off and 85% right in sign). RPBE met it. Trends between faces are barely tested. No measured case had a halogen, a precursor or a large ligand, or was on Mo or a silicide.", "A random 162 steps were searched again on PET-MAD alone, about three times as hard and from another seed. In rev-vdW-DF2 its top was over 0.1 eV lower (about 14% of a typical barrier) in 24, and that much higher in 11. Only 10 of the lower ones were converged saddles that lead to the products, and those were at most 0.5 eV lower.", "As a test of the program alone, VASP made r²SCAN+rVV10 single points on the same structures for 1099 steps of smaller fragments without spin. Its barriers differed from our DFT code's by a mean 0.004 eV (0.6% of their mean size), and by at most 0.03."], "outcome": "The top is a saddle that was converged on DFT's forces, with a negative curvature along its mode. DFT relaxations from its two sides gave the structures before and after it. Those could stop at 0.05 eV/Å, so either may be a shelf and no true minimum.", "top_above_the_reactants_eV": {"rev-vdW-DF2": 1.27, "r²SCAN+rVV10": 1.21, "optB88-vdW": 1.39, "RPBE": 1.46, "range": "0.25 eV, 19% of their mean size (0.18 eV without RPBE)"}, "top_above_the_free_molecule_eV": {"rev-vdW-DF2": -0.18, "r²SCAN+rVV10": -0.36, "optB88-vdW": -0.18, "RPBE": 1.6, "range": "1.96 eV, 338% of their mean size (0.18 eV without RPBE)", "signs": "differ, but only by RPBE's"}, "reaction_energy_eV": {"rev-vdW-DF2": 0.41, "r²SCAN+rVV10": 0.26, "optB88-vdW": 0.51, "RPBE": 0.63, "range": "0.37 eV, 82% of their mean size (0.25 eV without RPBE)", "signs": "agree"}, "rates": {"about": "By transition-state theory, at kT/h over the highest in free energy of the top and the two sides, with no tunnelling, diffusion or count of equivalent paths. Where two fragments meet, a constant is per site, and is to be multiplied by both coverages. The adsorbate's atoms vibrate harmonically on a rigid slab, with imaginary modes and those under 50 cm⁻¹ raised to that, which understates the entropy of what is loosely bound.", "°C": [200, 300, 400], "forward": {"rev-vdW-DF2_zero_point_change_to_the_top_eV": -0.16, "rev-vdW-DF2_prefactor_over_the_top_at_300_°C_per_s": "4.4e+12", "log10_rate_constant_per_s": {"rev-vdW-DF2": [0.7, 2.9, 4.4], "r²SCAN+rVV10": [1.4, 3.4, 4.8], "optB88-vdW": [-0.5, 1.8, 3.5], "RPBE": [-1.2, 1.2, 3.0], "range": [2.6, 2.2, 1.8], "range_without_RPBE": [1.9, 1.6, 1.3]}}, "backward": {"rev-vdW-DF2_zero_point_change_to_the_top_eV": -0.01, "rev-vdW-DF2_prefactor_over_the_top_at_300_°C_per_s": "1.0e+13", "log10_rate_constant_per_s": {"rev-vdW-DF2": [3.9, 5.5, 6.7], "r²SCAN+rVV10": [2.9, 4.7, 6.0], "optB88-vdW": [3.7, 5.4, 6.5], "RPBE": [4.3, 5.8, 6.9], "range": [1.4, 1.1, 0.9], "range_without_RPBE": [1.0, 0.8, 0.7]}}, "from_the_gas": {"about": "Of an ideal gas that is trapped at every collision, and then either leaves or takes this step, on 15 sites a nm².", "collisions_per_site_and_s_at_10_Pa": [7500.0, 6800.0, 6300.0], "log10_chance_per_collision": {"rev-vdW-DF2": [-3.8, -4.1, -4.3], "r²SCAN+rVV10": [-1.9, -2.6, -3.0], "optB88-vdW": [-3.7, -4.1, -4.3], "RPBE": [-22.8, -19.8, -17.7], "range": [20.9, 17.2, 14.7], "range_without_RPBE": [1.9, 1.5, 1.3]}}}, "in_rev-vdW-DF2": {"apart": {"tmeda*": "N to 1 Al (×2)", "CH3N(CH2)CH2CH2N(CH3)CH3*": "C to 1 Ni; N to 1 Al (×2)", "H*": "H to 1 Al and 2 Ni"}, "along_the_path": {"before": {"eV_against_the_top_on_the_structures_mesh": -1.12, "parting_C17–H20_Å": 1.1, "bonded": "N to 1 Al (×2)"}, "top": {"eV_against_the_top_on_the_structures_mesh": 0.0, "parting_C17–H20_Å": 1.54, "bonded": "N to 1 Al (×2); C to 1 Ni; H to 1 Ni"}, "after": {"eV_against_the_top_on_the_structures_mesh": -0.63, "parting_C17–H20_Å": 2.47, "bonded": "N to 1 Al (×2); C to 1 Ni; H to 1 Al and 2 Ni"}}, "at_the_top": {"bonds_to_the_slab_Å": {"N5–Al(s)": [2.35], "N16–Al(s)": [2.24], "C17–Ni(s)": [2.16], "H20–Ni(s)": [1.55]}, "own_bonds_Å": {"C1–N5": 1.48, "N5–C6": 1.48, "N5–C10": 1.48, "C10–C13": 1.53, "C13–N16": 1.48, "N16–C17": 1.48, "N16–C21": 1.48}, "bader_charge_e": -0.54, "bader_charges_e": {"C1": 0.29, "N5": -1.06, "C6": 0.28, "C10": 0.29, "C13": 0.28, "N16": -1.09, "C17": 0.1, "C21": 0.29}, "work_function_eV": {"clean": 4.89, "with_it": 3.02}, "d_band_centre_of_the_bonded_atoms_when_clean_eV": -1.53, "largest_move_of_a_slab_atom_Å": 0.27, "wavenumbers_cm-1": "1025i 66 91 93 124 145 165 177 193 226 235 276 288 296 342 359 418 446 458 495 545 644 731 798 807 869 959 985 1008 1029 1035 1063 1080 1087 1115 1141 1155 1172 1223 1225 1278 1300 1339 1378 1392 1395 1409 1413 1418 1423 1425 1428 1432 1440 1443 1451 1698 2865 2869 2877 2890 2901 2907 2922 2924 2980 2992 2998 3019 3020 3034 3039", "structure_Å": "C1 0.00 0.00 3.17; H2 0.50 0.90 2.79; H3 0.06 -0.02 4.28; H4 -1.05 0.06 2.85; N5 0.66 -1.19 2.60; C6 2.09 -1.15 2.98; H7 2.19 -1.18 4.08; H8 2.61 -2.02 2.54; H9 2.56 -0.24 2.59; C10 0.10 -2.45 3.13; H11 0.37 -2.54 4.20; H12 0.61 -3.26 2.58; C13 -1.41 -2.56 2.96; H14 -1.94 -2.48 3.93; H15 -1.78 -1.73 2.31; N16 -1.84 -3.81 2.29; C17 -3.31 -3.77 2.10; H18 -3.79 -3.10 2.83; H19 -3.74 -4.77 2.24; H20 -3.36 -2.66 1.04; C21 -1.42 -4.99 3.06; H22 -1.82 -4.94 4.09; H23 -0.33 -5.07 3.09; H24 -1.80 -5.90 2.56; Al(s) 0.44 -1.32 0.26; Al(s) -1.18 -3.76 0.15; Ni(s) -3.78 -3.73 0.00"}}, "notes": ["In RPBE the reactant lies above the free molecule at this structure, so that method's rates here mean little.", "No barrier was sought between the gas and its adsorbed state."], "run_times": ["a search for a fragment's poses with the learned potential PET-MAD (88 atoms): 429 s on 16 vCPUs (AMD EPYC).", "a search for a step's saddles with the learned potential PET-MAD (88 atoms): 2,091 s on 16 vCPUs (Intel Xeon).", "rev-vdW-DF2 search for a saddle and its ends in our DFT code, with the learned potential PET-MAD choosing the steps (88 atoms): 1,382 s on 16 vCPUs (Intel Xeon).", "rev-vdW-DF2 relaxation of a slab in our DFT code (64 atoms): 23 s on 16 vCPUs (AMD EPYC).", "rev-vdW-DF2 single point on a slab in our DFT code, with a search for lower electronic states, 3 runs (64 to 88 atoms): 11 to 364 s each on 16 vCPUs (AMD EPYC, Intel Xeon).", "r²SCAN+rVV10 single point on a slab in our DFT code, with a search for lower electronic states, 2 runs (64 to 88 atoms): 71 to 132 s each on 16 vCPUs (AMD EPYC, Intel Xeon).", "optB88-vdW single point on a slab in our DFT code, with a search for lower electronic states, 2 runs (64 to 88 atoms): 18 to 40 s each on 16 vCPUs (AMD EPYC).", "RPBE single point on a slab in our DFT code, with a search for lower electronic states, 2 runs (64 to 88 atoms): 17 to 24 s each on 16 vCPUs (AMD EPYC).", "searches for saddles and their ends with a learned potential, and not DFT (88 atoms): 17 s on one shared H100.", "rev-vdW-DF2 force constants of an adsorbate by finite differences in our DFT code, 4 runs (88 atoms): 255 to 2,828 s each on 16 vCPUs (AMD EPYC, Intel Xeon)."]}